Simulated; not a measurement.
{"formula": "Tl6MgBr8", "space_group": "Fm-3m", "property": "relaxed structure and formation energy", "method": {"name": "r²SCAN+rVV10", "program": "our DFT code"}, "notes": ["A learned potential took the relaxation's first steps, and DFT finished it. No distortion of lower symmetry was looked for, except any that an order of spins or orbitals brings, so the crystal may be unstable against one.", "The values with spin–orbit coupling rest on a further run, with no atom moved. All the others leave it out. In our tests on six compounds, our DFT code and VASP differed by 0.01 eV per atom on average in the coupling's effect on the formation energy.", "The hull is built from a list of measured and predicted phases of these elements, in the same method. Most of those were relaxed by a learned potential and then loosely by DFT, which in a few left the potential's cell as it was.", "Without spin–orbit coupling, which lowers free atoms of Tl, Pb, Bi and Po, the cohesive energy is too high.", "A label such as Br1 counts that element's sites, in the structure's order.", "The formation energy is relative to hcp Tl, hcp Mg and solid Br₂.", "Our list of phases has no other structure of this formula, so none was compared.", "Without spin–orbit coupling, the gap in r²SCAN+rVV10 of a halide of Tl or Pb is typically about 10% too narrow.", "With spin–orbit coupling a gap in r²SCAN+rVV10 is usually too narrow, so it needn't be nearer the real one than the gap without."], "values": {"formation_energy_eV_per_atom": -1.055, "energy_above_hull_meV_per_atom": 56, "cohesive_energy_eV_per_atom": 2.91, "band_gap_eV": 2.6, "gap_is_direct": true, "least_direct_gap_eV": 2.6, "density_g_per_cm3": 5.64, "volume_Å3_per_atom": 37.08, "magnetic_order": "none", "formation_energy_with_spin_orbit_eV_per_atom": -0.986, "band_gap_with_spin_orbit_eV": 2.34, "least_direct_gap_with_spin_orbit_eV": 2.34, "dimensions_of_bonding": 3, "is_polar": false, "nearest_neighbours_Å": {"Mg–Br": 2.72, "Tl–Br": 3.26}, "neighbours": {"Tl": "6 Br (2 at 3.26 and 4 at 3.31 Å) [TlBr₆ octahedron, angles 71 to 109°]", "Mg": "6 Br at 2.72 Å [MgBr₆ octahedron]", "Br1": "6 Tl at 3.26 Å", "Br2": "1 Mg at 2.72 Å and 4 Tl at 3.31 Å"}, "lowest_mixture_of_other_formulas": [{"formula": "TlBr", "space_group": "Pm-3m", "share_of_atoms": 0.667, "formation_energy_eV_per_atom": -0.954, "structure_is_from": "the Materials Project"}, {"formula": "TlMgBr3", "space_group": "Pnma", "share_of_atoms": 0.333, "formation_energy_eV_per_atom": -1.424, "structure_is_by_analogy": true}], "energy_above_that_mixture_meV_per_atom": 56}, "structure": {"cell": {"a": 13.055}, "sites": [["Tl", "24d", 0, 0.25, 0.25], ["Mg", "4a", 0, 0, 0], ["Br", "8c", 0.25, 0.25, 0.25], ["Br", "24e", 0.2083, 0, 0]], "relaxed_in": "r²SCAN+rVV10", "before_relaxation": {"source": "a calculated one, made by putting other elements into a structure from the Materials Project or the Crystallography Open Database and relaxing it with the learned potential PET-OMat", "space_group": "Fm-3m", "cell": {"a": 13.329}, "sites": [["Tl", "24d", 0, 0.25, 0.25], ["Mg", "4a", 0, 0, 0], ["Br", "8c", 0.25, 0.25, 0.25], ["Br", "24e", 0.2065, 0, 0]]}}, "notes_on_the_results": {"notes": ["Through its 6 Br, Tl shares edges with 8 Tl and 2 Mg, and corners with 6 Tl (Tl–Br–Tl 161 to 180°). Through its 6 Br, Mg shares edges with 12 Tl.", "No moments survive from a start with parallel spins.", "The band gap is direct, at Γ."], "on_the_method": {"known_error": "On compounds with a large volume per atom in our tests, it missed measured formation enthalpies by 0.06 eV per atom and volumes by 1.7% on average. Its competing phases and elements may have used any of our builds. Put on one zero, their energies agreed within 0.13 meV per atom in nine of ten, but about one magnetic run in fifty ended in another state."}}, "run_times": {"relaxation_and_ground_state": ["The learned potential PET-MAD, first guess at the structure, which DFT may not use (15 atoms): 17 s on 4 vCPUs (AMD EPYC).", "Our DFT code, r²SCAN+rVV10 single point, 2 runs (15 atoms, 16 k-points): 7 s and 10 s (spin-polarised) on 4 vCPUs (Intel Xeon).", "Our DFT code, r²SCAN+rVV10 relaxation (15 atoms, 16 k-points, 5 steps): 16 s on 4 vCPUs (Intel Xeon).", "Our DFT code, r²SCAN+rVV10 relaxation (15 atoms, 4×4×4 k-mesh, 2 steps): 5 s on 16 vCPUs (Intel Xeon).", "Our DFT code, r²SCAN+rVV10 single point with band energies (15 atoms, 16 k-points, bands at 22 k-points): 6 s on 16 vCPUs (AMD EPYC).", "Our DFT code, r²SCAN+rVV10 single point with band energies (15 atoms, 16 k-points, bands at 2 k-points): 7 s on 4 vCPUs (Intel Xeon).", "Our DFT code, r²SCAN+rVV10+SOC single point with band energies, 2 runs (15 atoms, 16 k-points): 8 s (bands at 7 k-points) and 11 s (with a search for the band edges over many further k-points) on 16 vCPUs (Intel Xeon).", "Together these used 12 vCPU-minutes."]}}